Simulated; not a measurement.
{"formula": "UCoAl4", "space_group": "P-62m", "property": "pair of antisites", "of": {"defect": "Al and Co on each other's sites", "charge": 0}, "method": {"name": "r²SCAN supercell, relaxed in a fixed cell", "program": "dft", "known_error": "It wasn't checked against measurement; in our tests larger cells changed it by up to 0.52 eV, and may change it by more where the two atoms aren't neighbours or leave their sites."}, "notes": ["Two nearby atoms of unlike elements, from among Al, Co and U, were exchanged in an antiferromagnetic supercell of 108 atoms that repeats every 12.3 Å, and all atoms were relaxed in the fixed cell.", "An element's sites are numbered in the order in which the structure lists them.", "The values leave out spin–orbit coupling.", "The remaining notes are on the crystal's structure and ground state.", "r²SCAN puts the magnetic metals Cr, Fe and Co too low in energy beside many of their compounds, so one that has been made can seem unstable, most of all where that element is among its competing phases.", "A partly filled 5f shell has several states in r²SCAN, and a calculation can end in one that is up to 0.1 eV per atom above the lowest, with another gap and another ranking of the magnetic orders. In our tests, r²SCAN's volumes for metals with moments on uranium ran from 4% too small to 7% too large.", "DFT can miss strong correlation in the 5f bands of uranium, so the real states at the Fermi level may be quite different.", "r²SCAN can give a metal moments that are too large, or that the real one lacks, and can choose the wrong order."], "caution": "The crystal's structure or ground state is in some doubt; see the notes after the results.", "structure": {"cell": {"a": 9.13, "c": 4.103}, "sites": [["U", "3f", 0.4062, 0, 0], ["Co", "1a", 0, 0, 0], ["Co", "2c", "1/3", "2/3", 0], ["Al", "3f", 0.7446, 0, 0], ["Al", "3g", 0.1663, 0, 0.5], ["Al", "6k", 0.1845, 0.7039, 0.5]], "relaxed_in": "r²SCAN", "starting_structure": "a measured one from the Crystallography Open Database"}, "values": {"energy_to_exchange_two_nearby_atoms_eV": 1.04}, "ground_state": {"method": "r²SCAN", "program": "dft", "energy_above_hull_meV_per_atom": 25, "magnetic_order": "antiferromagnetic"}, "notes_on_the_results": {"notes": ["The cheapest pair is Al3–Co2 (2.58 Å), whose exchange takes 1.04 eV.", "The mean distance to the atoms that were nearest to each site goes from 2.70 to 2.61 Å with Co on Al3's site (6 Al and 1 Co, which end at 2.46 to 2.69 Å) and from 2.64 to 2.74 Å with Al on Co2's site (3 U, 1 Co and 5 Al, which end at 2.46 to 3.05 Å). Those atoms are each site's nearest before the swap, and needn't be so afterwards. The only distance that shortens by 0.4 Å or more, to under 3.6 Å, is Al–Al, from 3.45 to 3.00 Å.", "The exchanged atoms' moments: Co +1.1 μB, against −0.7 on its own site. Each is counted in a sphere whose size follows the atom's shortest bond, so part of a change can come from that. It has a net moment of 1.84 μB.", "The swap is set against the supercell relaxed without it, which lies 0.15 eV under the undistorted crystal. A learned potential (PET-OMat) gave DFT its first guesses, and found no other low minimum by pushing the atoms around this pair, leaving aside any in which it goes back. Also relaxed: Al2–Co2 (4.52 Å), 0.23 eV higher; Co1–U (5.42 Å), 4.30 eV higher. Part of that comparison is only on the relaxation's coarser k-points. The calculation didn't finish for Al1–Co2 (3.45 Å), Co1–U (3.71 Å) and a second starting structure for Co1–U (5.42 Å), which might be lower. Further pairs were relaxed only with that potential, which puts Al1–Co1 (2.33 Å), Al3–U (3.18 Å), Al1–U (3.25 Å) and 7 more higher, though it can misrank them.", "The remaining notes are on the crystal's structure and ground state.", "The ground state's moments on uranium are the spins alone, without the orbital moments that spin–orbit coupling brings. The real moments on uranium, and their order, may be quite different, and in many such metals they vanish."]}, "run_times": {"this_property": ["The learned potential PET-OMat, relaxations of a supercell with an antisite pair, 2 runs (108 atoms): 81 s (2 defect positions) and 2.4 min (13 defect positions) on 16 vCPUs.", "r²SCAN relaxation in a fixed cell, 6 runs (108 atoms, 3×3×3 k-mesh, spin-polarised): from 4.1 h (6 steps) to 9.5 h (7 steps) on 16 vCPUs (AMD EPYC), summing to 36 h.", "r²SCAN single point, 5 runs (spin-polarised): from 60 s (36 atoms, 81 k-points) to 3.1 h (108 atoms, 3×3×3 k-mesh) on 16 vCPUs, summing to 6.3 h.", "r²SCAN single point, 6 runs (108 atoms, spin-polarised): from 2.1 h to 5.9 h (both of those: 108 k-points) on 32 vCPUs, summing to 21 h.", "r²SCAN relaxation in a fixed cell, with its SCF unconverged, 3 runs (108 atoms, 3×3×3 k-mesh, spin-polarised): from 2.2 h to 5.4 h (6 steps) on 16 vCPUs (AMD EPYC), summing to 10 h.", "r²SCAN relaxation in a fixed cell, out of memory, 3 runs (108 atoms, 3×3×3 k-mesh, spin-polarised): 3 to 12 s each on 32 vCPUs (AMD EPYC), summing to 18 s.", "r²SCAN single point, with its SCF unconverged, 2 runs (108 atoms, 3×3×3 k-mesh, spin-polarised): 77 min to 1.8 h each on 16 vCPUs (AMD EPYC).", "r²SCAN single point, with its SCF unconverged (108 atoms, 108 k-points, spin-polarised): 3.9 h on 32 vCPUs (Intel Xeon).", "r²SCAN relaxation in a fixed cell, unfinished, 3 runs (108 atoms, 3×3×3 k-mesh, spin-polarised): 6.4 to 11 h each on 16 vCPUs (AMD EPYC), summing to 28 h.", "r²SCAN single point, out of memory (108 atoms, 108 k-points, spin-polarised): 5 s on 32 vCPUs (Intel Xeon).", "Together these used 2131 vCPU-hours.", "Its runs, timed or not, include those on the perfect crystal."]}}